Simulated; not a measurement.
{"material": "amorphous HfO₂", "defect": "Ti in place of Hf", "method": "These results are calculated by density functional theory, in the hybrid HSE06 unless a key names another functional. The film is modelled by 6 periodic cells, with no surface, which were chosen from 12 for a low energy and a wide gap. First the learned potential PET-MAD-S 1.6 quenched them from the melt at about 70 K/ps, with springs to keep hot anions from pairing. r²SCAN then aged each by keeping whichever of over 100 local disturbances lowered it, and r²SCAN+rVV10 relaxed it to zero stress. Plain r²SCAN then relaxed its atoms once more. Each site is a random Hf atom of a cell. The film only relaxes about the defect, and isn't melted or annealed with it, so an impurity that was there during growth may be bonded otherwise. Our plane-wave PAW DFT code relaxed each charge at fixed volume and spin, first in r²SCAN (500 eV) from distorted starts and from the neighbouring charges' structures, and then in HSE06 (450 eV) from the best of those, at Γ. Spin–orbit coupling and zero-point motion are left out. Charged cells have Kumagai and Oba's correction, and vertical levels that of Gake et al., both in our own code, with the film's dielectric constants from perturbation theory in r²SCAN, at Γ in one to three of its cells. A carrier that is trapped away from the defect gets a point charge of its own, even in a neutral cell. Where such a neutral has one pair and no spin, the defect's point charge is shifted by the dipole of the ions' moves. With a distant carrier the correction is rough, and can be off by more than the error stated below.", "known_error": "In our tests, mostly on vacancies, H and main-group guests in oxides and nitrides, a site's thermodynamic level in HSE06 moved by 0.05 eV in VASP at the same structures (root mean square), by 0.2 in a cell four times as large, and by 0.2 with 60% more starts, which moved a mean of six sites by 0.1. Most hardly moved, and a few by 1 eV or more. Those starts moved HSE06's vertical levels by 0.4 eV, and formation energies in both HSE06 and r²SCAN by 0.2, apart from two sites in Si₃N₄. Where we compared them, HSE06's gaps of such cells lay from about 1.5 eV under measured ones (SiO₂ and AlN) to about 1 over (Nb₂O₅), so whether a level near an edge is in a real film's gap isn't settled.", "check_against_measurements": "In HSE06, eleven vertical levels in amorphous oxides were 0.9 eV from measured absorption, photoemission and detrapping energies (root mean square), which misses our bar of 0.6, though an absorption also has the attraction that these leave out. The error in a change was 1.2 eV, against 2.1 for predicting none. HSE06's thermodynamic levels in two silicate glasses failed against redox potentials in melts: under 80% of pairs were in order, and changes were worse than predicting none. A melt compensates each charge and these cells don't, and the errors follow the defect's charge, by about 1 eV for each unit.", "definitions": "A level is the Fermi level at which two relaxed charges are equal in energy, whatever barrier lies between them. A vertical level keeps the atoms of its first charge, and has no attraction between electron and hole. Each method's edges are its own highest filled and lowest empty levels of the same cell with nothing added. They can be tail states, and they and the film's own traps can lie on the miscoordinated atoms that a fast quench leaves. U is the level at which a charge gains an electron less that at which it loses one. It is given only at sites where every carrier is on or beside the defect, and the spin on the Ti changes in both steps with no bond between anions made or broken, so its mean needn't be the difference of the mean levels. A carrier counts as spread if under about half of it lies in a sphere of 15 atoms' volume. So small a cell can't hold a shallow, hydrogen-like state. A state with no unpaired electron is spin-restricted. Each method has its own state of each charge, which is the lowest that it found before any correction, except that one with a spread carrier has to be 0.7 eV lower to count, and one with a carrier trapped elsewhere 0.5 eV. Charges that weren't tried can be lower, as the film itself can trap further carriers. A bond is any contact within 0.45 Å of the covalent radii's sum that no third atom bridges at over 80°. But two cations, or two anions, that have two N or O neighbours in common count as bonded only if they share a filled orbital near the gap. Formation energies have the Fermi level at the method's own valence edge, and exchange atoms with ω-Ti and hcp Hf. They leave out what the glass itself gained, where undoing the defect shows a gain. If the Ti held all the change, its formal valence would be the charge plus 4.", "charges_tried": ["+1", "0", "−1", "−2"], "sites": 6, "levels": [{"charges": "+1/0", "above_valence_edge_in_hse06_ev": {"mean": 0.74, "standard_deviation": 0.22, "sites": 6}, "below_conduction_edge_in_hse06_ev": {"mean": 4.88, "standard_deviation": 0.25, "sites": 6}, "above_valence_edge_by_site_in_hse06_ev": [1.1, 0.81, 0.84, 0.6, 0.55, 0.53], "above_valence_edge_where_all_carriers_are_on_or_beside_the_defect_in_hse06_ev": {"mean": 0.72, "standard_deviation": 0.24, "sites": 5}, "above_valence_edge_in_r2scan_ev": {"mean": 0.07, "standard_deviation": 0.24, "sites": 6}, "notes_on_hse06": ["At 5 of the 6 sites the spin changes on the atoms beside the Ti, and hardly on the Ti itself.", "At 1 of the 6 sites a carrier lies mainly on the film's atoms beyond the defect's first neighbours at charge +1, in a trap that the film has anyway or that the defect made."]}, {"charges": "0/−1", "above_valence_edge_in_hse06_ev": {"mean": 3.83, "standard_deviation": 0.18, "sites": 6}, "below_conduction_edge_in_hse06_ev": {"mean": 1.79, "standard_deviation": 0.15, "sites": 6}, "above_valence_edge_by_site_in_hse06_ev": [3.58, 3.71, 4.07, 3.91, 3.95, 3.76], "above_valence_edge_in_r2scan_ev": {"mean": 3.34, "standard_deviation": 0.15, "sites": 6}}, {"charges": "−1/−2", "above_valence_edge_in_hse06_ev": {"mean": 5.19, "standard_deviation": 0.17, "sites": 6}, "below_conduction_edge_in_hse06_ev": {"mean": 0.43, "standard_deviation": 0.11, "sites": 6}, "above_valence_edge_by_site_in_hse06_ev": [5.1, 4.89, 5.37, 5.31, 5.27, 5.19], "above_valence_edge_in_r2scan_ev": {"mean": 4.3, "standard_deviation": 0.18, "sites": 6}}], "vertical_levels": [{"from_charge": "+1", "to_charge": "0", "above_valence_edge_in_hse06_ev": {"mean": 2.39, "standard_deviation": 0.47, "sites": 5}, "below_conduction_edge_in_hse06_ev": {"mean": 3.27, "standard_deviation": 0.47, "sites": 5}, "above_valence_edge_by_site_in_hse06_ev": [3.07, null, 2.63, 2.26, 2.05, 1.9], "notes_on_hse06": ["At 1 of the 6 sites there is no value, as a carrier lay away from the defect, the orbital nearest the gap wasn't the defect's, the changed state wasn't found on it, or a calculation failed. Any mean leaves such sites out."]}, {"from_charge": "0", "to_charge": "+1", "above_valence_edge_in_hse06_ev": {"mean": -0.22, "sites": 1}, "below_conduction_edge_in_hse06_ev": {"mean": 5.86, "sites": 1}, "above_valence_edge_by_site_in_hse06_ev": [-0.22, null, null, null, null, null], "notes_on_hse06": ["At 1 of the 6 sites it lies within the valence band.", "At 5 of the 6 sites there is no value, as a carrier lay away from the defect, the orbital nearest the gap wasn't the defect's, the changed state wasn't found on it, or a calculation failed. Any mean leaves such sites out."]}, {"from_charge": "0", "to_charge": "−1", "above_valence_edge_in_hse06_ev": {"mean": 4.95, "standard_deviation": 0.2, "sites": 6}, "below_conduction_edge_in_hse06_ev": {"mean": 0.66, "standard_deviation": 0.18, "sites": 6}, "above_valence_edge_by_site_in_hse06_ev": [4.64, 4.89, 5.21, 5.03, 5.08, 4.88]}, {"from_charge": "−1", "to_charge": "0", "above_valence_edge_in_hse06_ev": {"mean": 2.72, "standard_deviation": 0.14, "sites": 6}, "below_conduction_edge_in_hse06_ev": {"mean": 2.89, "standard_deviation": 0.11, "sites": 6}, "above_valence_edge_by_site_in_hse06_ev": [2.54, 2.62, 2.91, 2.78, 2.84, 2.66]}, {"from_charge": "−1", "to_charge": "−2", "above_valence_edge_in_hse06_ev": {"mean": 5.96, "sites": 1}, "below_conduction_edge_in_hse06_ev": {"mean": -0.33, "sites": 1}, "above_valence_edge_by_site_in_hse06_ev": [5.96, null, null, null, null, null], "notes_on_hse06": ["At 1 of the 6 sites it lies within the conduction band.", "At 5 of the 6 sites there is no value, as a carrier lay away from the defect, the orbital nearest the gap wasn't the defect's, the changed state wasn't found on it, or a calculation failed. Any mean leaves such sites out."]}, {"from_charge": "−2", "to_charge": "−1", "above_valence_edge_in_hse06_ev": {"mean": 4.19, "standard_deviation": 0.16, "sites": 6}, "below_conduction_edge_in_hse06_ev": {"mean": 1.43, "standard_deviation": 0.07, "sites": 6}, "above_valence_edge_by_site_in_hse06_ev": [4.18, 3.89, 4.35, 4.24, 4.3, 4.18]}], "u_by_charge_in_hse06_ev": {"−1": {"mean": 1.36, "standard_deviation": 0.12, "sites": 6}}, "states_in_hse06": [{"charge": "+1", "sites_by_where_its_carriers_lie": {"on or beside the defect": 5, "some trapped elsewhere in the film": 1}, "sites_where_it_is_the_lowest_of_the_charges_tried_somewhere_in_the_gap": 6, "sites_by_unpaired_electrons": {"1": 6}, "sites_by_element_with_most_spin": {"O": 6}, "the_guests_spin_and_bonds_are_of": "the 5 of these sites with no carrier elsewhere", "spin_on_the_added_Ti_where_the_state_has_unpaired_electrons": {"mean": -0.02, "standard_deviation": 0.02, "sites": 5}, "bonds_of_the_added_Ti": {"O": {"mean_number": 6.8, "mean_length_angstrom": 2.06}}, "formation_energy_in_r2scan_ev": {"mean": 1.48, "standard_deviation": 0.21, "sites": 6}}, {"charge": "0", "sites_where_it_is_the_lowest_of_the_charges_tried_somewhere_in_the_gap": 6, "sites_by_unpaired_electrons": {"0": 6}, "bonds_of_the_added_Ti": {"O": {"mean_number": 6.7, "mean_length_angstrom": 2.05}}, "formation_energy_in_r2scan_ev": {"mean": 1.54, "standard_deviation": 0.21, "sites": 6}}, {"charge": "−1", "sites_by_where_its_carriers_lie": {"on or beside the defect": 6}, "sites_where_it_is_the_lowest_of_the_charges_tried_somewhere_in_the_gap": 6, "sites_by_unpaired_electrons": {"1": 6}, "sites_by_element_with_most_spin": {"Ti": 6}, "spin_on_the_added_Ti_where_the_state_has_unpaired_electrons": {"mean": 0.88, "standard_deviation": 0.01, "sites": 6}, "bonds_of_the_added_Ti": {"O": {"mean_number": 6.7, "mean_length_angstrom": 2.13}}, "formation_energy_in_r2scan_ev": {"mean": 4.88, "standard_deviation": 0.17, "sites": 6}}, {"charge": "−2", "sites_by_where_its_carriers_lie": {"on or beside the defect": 6}, "sites_where_it_is_the_lowest_of_the_charges_tried_somewhere_in_the_gap": 6, "sites_by_unpaired_electrons": {"2": 6}, "sites_by_element_with_most_spin": {"Ti": 6}, "spin_on_the_added_Ti_where_the_state_has_unpaired_electrons": {"mean": 1.53, "standard_deviation": 0.1, "sites": 6}, "bonds_of_the_added_Ti": {"O": {"mean_number": 6.8, "mean_length_angstrom": 2.21}}, "formation_energy_in_r2scan_ev": {"mean": 9.18, "standard_deviation": 0.3, "sites": 6}}], "film": {"cells": 6, "atoms_in_a_cell": {"Hf": 36, "O": 72}, "atoms_of_all_its_cells_by_number_of_bonds_in_r2scan": {"Hf": {"5": 4, "6": 77, "7": 113, "8": 20, "9": 2}, "O": {"2": 9, "3": 265, "4": 152, "5": 6}}, "density_in_r2scan_rvv10_g_per_cm3": 9.64, "static_dielectric_constant_in_r2scan": 19.14, "electronic_dielectric_constant_in_r2scan": 4.52, "gap_in_hse06_ev": 5.62, "gap_in_r2scan_ev": 4.49, "cells_found_to_trap_one_hole_stably_with_nothing_added_in_hse06": "6 of 6", "level_of_that_hole_above_valence_edge_in_hse06_ev": {"mean": 1.0, "standard_deviation": 0.14, "sites": 6}, "cells_found_to_trap_one_electron_stably_with_nothing_added_in_hse06": "5 of 5", "level_of_that_electron_above_valence_edge_in_hse06_ev": {"mean": 5.04, "standard_deviation": 0.13, "sites": 5}}, "run_times": ["a batch of r²SCAN relaxations in our DFT code, 90 runs (108 atoms): 16 to 861 s each on 16 vCPUs (AMD EPYC, Intel Xeon).", "a batch of HSE06 relaxations in our DFT code, 38 runs (108 atoms): 47 to 1,401 s each on 16 vCPUs (AMD EPYC, Intel Xeon).", "a batch of HSE06 single points in our DFT code, 6 runs (108 atoms): 335 to 736 s each on 16 vCPUs (AMD EPYC).", "a further HSE06 relaxation in our DFT code, 2 runs (108 atoms): 178 to 614 s each on 16 vCPUs (Intel Xeon).", "a further HSE06 single point in our DFT code (108 atoms): 117 s on 16 vCPUs (Intel Xeon)."]}